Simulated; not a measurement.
{"formula": "FrLi2P", "space_group": "Pmmn", "property": "spin–orbit splittings at the band edges", "method": {"name": "r²SCAN with spin–orbit coupling", "program": "dft", "known_error": "In our tests on 11 semiconductors with no atom heavier than tellurium, r²SCAN's split-off energies were typically 5% under the measured ones (in Carrier and Wei, arXiv:cond-mat/0403409), while its gaps are usually too narrow, and its spin splittings have had only one test against measurement (Sakano et al., arXiv:1205.3005)."}, "notes": ["The bands, and so the gap, were made self-consistent with spin–orbit coupling, with no atom moved.", "The crystal has an inversion, which with time reversal keeps every level twofold, so no band's spins are split.", "The remaining notes are on the crystal's structure and ground state.", "Nearly all the compounds of Fr from which the hull is built are copies of like elements' compounds, so a missing competing phase is likelier than usual."], "caution": "The crystal's structure or ground state is in some doubt; see the notes after the results.", "values": {"r²SCAN_gap_without_the_coupling_eV": 0.95, "r²SCAN_gap_with_the_coupling_eV": 0.96, "valence_top_at": "Γ", "conduction_bottom_at": "Γ", "valence_spin_splitting_meV": 0, "valence_spin_splitting_coefficient_α_eV_Å": 0, "conduction_spin_splitting_meV": 0, "conduction_spin_splitting_coefficient_α_eV_Å": 0}, "structure": {"origin_choice": 2, "cell": {"a": 4.362, "b": 6.903, "c": 6.741}, "sites": [["Fr", "2a", 0.25, 0.25, 0.0909], ["Li", "4e", 0.25, 0.0661, 0.574], ["P", "2b", 0.25, 0.75, 0.3838]], "relaxed_in": "r²SCAN+rVV10", "starting_structure": "a guess, made by putting other elements into another crystal's structure, with its cell estimated from like compounds, by learned potentials and a fit to DFT's volumes"}, "ground_state": {"method": "r²SCAN+rVV10", "program": "dft", "energy_above_hull_meV_per_atom": 0, "magnetic_order": "none"}, "notes_on_the_results": {"notes": ["Without the coupling, neither edge is a threefold level that lies clear of the other bands, so no split-off energy is given.", "The remaining notes are on the crystal's structure and ground state.", "At its size, the gap in r²SCAN+rVV10 is typically 20 to 40% too narrow, by our tests, and can be under half the real one."]}, "run_times": {"this_property": ["r²SCAN single point, 2 runs (8 atoms): 8 s (48 k-points) and 15 s (180 k-points) on 4 vCPUs (Intel Xeon).", "r²SCAN single point with band energies (8 atoms, 120 k-points, bands at 135 k-points): 8 s on 16 vCPUs (Intel Xeon).", "r²SCAN single point with band energies (8 atoms, 120 k-points, bands at 5 k-points): 6 s on 4 vCPUs (Intel Xeon).", "r²SCAN+SOC single point with band energies (8 atoms, 72 k-points, with a search for the band edges over many further k-points): 37 s on 16 vCPUs (Intel Xeon).", "Together these used 14 vCPU-minutes."]}}